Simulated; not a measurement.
{"formula": "CaSn3S4", "space_group": "Pm", "property": "electronic permittivity and Born charges", "method": {"name": "HSE06 perturbation theory, with the ions held, on the structure from r²SCAN+rVV10", "program": "dft", "known_error": "In our tests of HSE06 on 19 crystals without moments, the electronic permittivity was typically 2% from the measured one, and at worst 35% too low."}, "notes": ["The structure's stability wasn't tested in HSE06.", "The values leave out spin–orbit coupling."], "caution": "Some of these results are doubtful; see the notes after them.", "values": {"electronic_permittivity": null, "refractive_index": null, "principal_refractive_indices": null, "birefringence": null, "reflectance_below_the_gap": null, "electronic_polarisability_Å3_per_formula_unit": null, "electronic_permittivity_tensor": null, "born_charges_e": null}, "structure": {"cell": {"a": 4.204, "b": 4.015, "c": 11.444, "beta": 95.91}, "sites": [["Ca", "1a", 0, 0, 0], ["Sn", "1a", 0.1316, 0, 0.5137], ["Sn", "1b", 0.4754, 0.5, 0.745], ["Sn", "1b", 0.6082, 0.5, 0.2507], ["S", "1a", 0.1772, 0, 0.2558], ["S", "1a", 0.8878, 0, 0.7561], ["S", "1b", 0.4915, 0.5, 0.9761], ["S", "1b", 0.7225, 0.5, 0.4786]], "relaxed_in": "r²SCAN+rVV10", "starting_structure": "a calculated one from the Open Quantum Materials Database"}, "ground_state": {"method": "r²SCAN+rVV10", "program": "dft", "energy_above_hull_meV_per_atom": 56, "magnetic_order": "none"}, "notes_on_the_results": {"notes": ["Those differ slightly, which adds to the error of any difference between the runs, and can by itself fail a check.", "The numbers that follow are only as calculated, and are too unsure to count as results. The response to a field didn't converge with the k-points of our usual mesh, and no finer one was run.", "Electronic permittivity ε∞, with the ions held: 12.72 along b, and from 10.17 to 11.57 in the plane of a and c, with a mean of 11.49. Well below the gap and above the vibrations, the mean gives a refractive index of 3.389, and the birefringence is 0.379. Light that passes straight through the layers has indices of 3.390 and 3.567, which differ by 0.177.", "Born charges in e, as means over directions, with their range over an element's sites: Ca +2.62, Sn +3.68 to +4.00, S −3.94 to −2.89.", "Where the gap without exact exchange is narrow or closed, as it is here, HSE06's electronic permittivity can be far off.", "The remaining notes are on the crystal's structure and ground state.", "At its size, the gap in r²SCAN+rVV10 is typically 20 to 40% too narrow, by our tests, and can be under half the real one."]}, "run_times": {"this_property": ["HSE06 single point (8 atoms, 50 k-points): 19 s on 16 vCPUs (Intel Xeon).", "HSE06 DFPT permittivity and Born charges with their ground state (8 atoms, 50 k-points): 15 min on 16 vCPUs (Intel Xeon).", "r²SCAN DFPT permittivity and Born charges with their ground state (8 atoms, 50 k-points): 52 s on 16 vCPUs (Intel Xeon).", "r²SCAN DFPT permittivity and Born charges with their ground state (8 atoms, 196 k-points, 432-point k-mesh for the density and further k-points of its own for the field's response): 2.8 min on 16 vCPUs (AMD EPYC).", "Together these used 5.2 vCPU-hours."]}}